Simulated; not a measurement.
{"reaction": "MoOCl3 + SiH4 → Mo(O)HCl2 + SiH3Cl", "what": "Exchange of Cl in trichlorooxomolybdenum with SiH4, giving the hydride and SiH3–Cl, in the gas", "about": "Each species is calculated as one uncharged molecule in vacuum, in its lowest form found, whatever its form in a real solid, liquid or vapour. Molecules are chosen to fill series, and some have never been made.", "series": ["Exchange of X in Mo(O)X3 with SiH4, giving the hydride and SiH3–X, in the gas", "Exchange of Cl in MoOCl3 with a co-reactant, in the gas"], "method": {"program": "The DFT code, in Gaussian basis sets, with all electrons and scalar relativity (X2C).", "structures": "Shapes, conformers and spins were searched with the learned potential OrbMol-v2. The lowest few of each spin were then relaxed in PBE0-D3(BJ), which also gave the harmonic vibrations. That used x2c-TZVPPall on C and H, and the energies' basis on other atoms.", "energies": "Single points on those structures, each with a search for lower electronic states, in x2c-TZVPPall (quadruple zeta from K on) with added diffuse functions, and with no counterpoise correction. Open shells are unrestricted, and so is a singlet where that lowers it. Each species has the spin that is lowest in ωB97M-V, which is the main method. ωB97M(2) is a double hybrid. Its second-order term can fail badly for a partly filled d shell, above all in the first row.", "CCSD(T)": "On restricted Hartree–Fock orbitals, in x2c-TZVPPall, plus MP2's change on going to x2c-QZVPPall with added diffuse functions. Hf to Hg instead have cc-pwCVTZ-PP and cc-pwCVQZ-PP, with core potentials. The valence is correlated, with any shells just under it, and the rest is frozen. It isn't extrapolated to a complete basis.", "thermal_terms": "An ideal gas at 1 bar, of rigid rotors with PBE0-D3(BJ)'s unscaled harmonic vibrations. The entropy of modes under about 100 cm⁻¹ is damped by Grimme's formula. Only one conformer counts, so entropies and free energies of floppy molecules are rough. All the methods share these terms, and the spin–orbit shift.", "charges_and_bond_orders": "Intrinsic charges and spin populations come from the DFT code's own form of intrinsic atomic orbitals, and bond orders are Wiberg–Mayer indices in similar orbitals.", "spin_orbit_coupling": "Its shift is that of self-consistent two-component PBE0, in a triple-zeta basis with spin–orbit core potentials on heavy atoms. A light degenerate radical has its first-order lowering instead, and a free F, Cl or Br atom has its hydride's shift plus that lowering (an atom's from the DFT code's built-in PBE atom)."}, "check_against_measurements": "This reaction counts as unchecked, as the check had too few cases like it. On 30 measured exchange enthalpies (nearly all the mean, per ligand, of replacing all of a centre's halides, methyls or hydrides with HF or water), ωB97M-V is off by a mean of 5 kJ/mol (11%), and passes the marks that were set beforehand.", "check_of_the_search": "Of 139 random reactions that were searched again, with 2.5 times the effort and other random starts, 0 of 263 species and 2 of 32 saddles came out over 4 kJ/mol lower. The largest fall in a barrier was 41 kJ/mol (13%). The reaction enthalpies moved by a mean of 0.1 kJ/mol (0.04%). That leaves out 1 whose repeat hadn't ended.", "products_less_reactants": {"enthalpy_at_298_K_kJ_per_mol": {"ωB97M-V": -1.2, "PBE0-D3(BJ)": 7.9, "r²SCAN-D4": 16.1, "ωB97M(2)": 9.0, "CCSD(T)": -1.0}, "agreement": "The 5 values leave its sign open, as at least one is within 4 kJ/mol of zero. They span 17 kJ/mol.", "its_parts_kJ_per_mol": {"ωB97M-V electronic energy": -0.8, "spin–orbit shift": 0.2, "PBE0-D3(BJ) zero-point energy": 2.0, "heating to 298 K": -2.6}, "PBE0-D3(BJ)_entropy_at_298_K_J_per_mol_K": 14, "ωB97M-V_Gibbs_energy_at_1_bar_kJ_per_mol": {"298 K": -5, "500 K": -9, "700 K": -14}, "D3(BJ)_dispersion's_part_of_PBE0's_value_kJ_per_mol": 2.7}, "barrier": {"path": "One step, in the reactant's spin, in which one molecule of silane passes a hydrogen to the centre and takes the ligand, through a four-membered ring. No other mechanism was searched, and one may be faster.", "search": "It's the lowest found in 16 tries with the learned potential OrbMol-v2, refined in PBE0-D3(BJ). It was followed downhill to both sides in PBE0-D3(BJ) too.", "check_against_measurements": "This kind of step is unchecked, as the check had no such case. A check on 9 measured activation energies (of β-hydride elimination from alkyls of B, Al and Ga, and of the decay of SiH4, Si2H6 and GeH4) missed its marks, as only 5 gave a saddle in PBE0. With ωB97M-V added for such saddles, 9 of the same cases give one, and ωB97M-V is off by a mean of 10 kJ/mol (6.3%), and most on Si2H6, whose saddle lies under its products. Its changes between like molecules are 83% off, and too few are clear for a verdict.", "from_the_separate_reactants_to_the_saddle_without_tunnelling": {"enthalpy_at_298_K_kJ_per_mol": {"ωB97M-V": 50.2, "PBE0-D3(BJ)": 42.0, "r²SCAN-D4": 51.1, "ωB97M(2)": 53.1, "CCSD(T)": 51.0}, "agreement": "The 5 values agree on its sign. They span 11 kJ/mol, or 22% of ωB97M-V's.", "its_parts_kJ_per_mol": {"ωB97M-V electronic energy": 46.6, "spin–orbit shift": 0.2, "PBE0-D3(BJ) zero-point energy": 7.3, "heating to 298 K": -3.9}, "PBE0-D3(BJ)_entropy_at_298_K_J_per_mol_K": -153, "ωB97M-V_Gibbs_energy_at_1_bar_kJ_per_mol": {"298 K": 96, "500 K": 127, "700 K": 158}, "D3(BJ)_dispersion's_part_of_PBE0's_value_kJ_per_mol": -14.6}, "saddle_in_PBE0-D3(BJ)": {"imaginary_wavenumber_cm⁻¹": 284, "breaking": [{"bond": "Si–H", "length_Å": 1.723, "order": 0.4}, {"bond": "Mo–Cl", "length_Å": 2.42, "order": 0.51}], "forming": [{"bond": "Mo–H", "length_Å": 1.787, "order": 0.4}, {"bond": "Cl–Si", "length_Å": 2.376, "order": 0.45}], "moving_hydrogen's_intrinsic_charge_e": -0.2, "centre's_intrinsic_charge_e": 1.29, "atoms_Å": "Mo 0.000 0.000 0.000; O -0.543 -0.970 -1.200; Cl -1.596 0.097 1.621; Cl 1.501 -1.108 1.324; Cl 1.834 1.345 -0.828; Si 0.050 2.844 -1.289; H -0.657 1.637 -0.283; H -0.468 2.283 -2.550; H 1.126 3.836 -1.525; H -0.988 3.621 -0.553"}}, "rates": {"method": "Transition-state theory for this one path, with no tunnelling or recrossing, for a free precursor molecule in 100 Pa of the co-reactant. It's capped where the step or its reverse would outrun the collisions of hard spheres 5 Å across. It's the forward rate alone, in the high-pressure limit, so a small molecule at a reactor's pressure can be far slower, and a surface far faster. The rates aren't checked against measurements, and an error of 10 kJ/mol changes one 8-fold at 300 °C. The methods share their entropies, whose error can be tenfold too, and isn't in the spread.", "200 °C": {"log10_of_the_rate_per_s": {"ωB97M-V": -3.6, "PBE0-D3(BJ)": -2.7, "r²SCAN-D4": -3.7, "ωB97M(2)": -3.9, "CCSD(T)": -3.7}, "spread_across_methods_in_powers_of_ten": 1.2, "in_ωB97M-V": {"set_by": "the saddle", "ΔH_kJ_per_mol": 51, "log10_of_the_prefactor_of_exp(−ΔH/RT)_per_s": 2.0}}, "300 °C": {"log10_of_the_rate_per_s": {"ωB97M-V": -2.6, "PBE0-D3(BJ)": -1.8, "r²SCAN-D4": -2.6, "ωB97M(2)": -2.8, "CCSD(T)": -2.6}, "spread_across_methods_in_powers_of_ten": 1.0, "in_ωB97M-V": {"set_by": "the saddle", "ΔH_kJ_per_mol": 51, "log10_of_the_prefactor_of_exp(−ΔH/RT)_per_s": 2.1}}, "400 °C": {"log10_of_the_rate_per_s": {"ωB97M-V": -1.8, "PBE0-D3(BJ)": -1.2, "r²SCAN-D4": -1.9, "ωB97M(2)": -2.0, "CCSD(T)": -1.9}, "spread_across_methods_in_powers_of_ten": 0.9, "in_ωB97M-V": {"set_by": "the saddle", "ΔH_kJ_per_mol": 52, "log10_of_the_prefactor_of_exp(−ΔH/RT)_per_s": 2.2}}}, "species": [{"species": "MoOCl3", "name": "trichlorooxomolybdenum", "formula": "Cl3MoO", "spin": "doublet", "⟨S²⟩_in_ωB97M-V": 0.755, "starts_relaxed": {"by the learned potential": 16, "by DFT, until clearly higher": 5}, "in_PBE0-D3(BJ)": {"bonds_to_the_centre": [{"ligand": "O", "count": 1, "distances_Å": {"Mo–O": 1.642}, "bond_order": 2.01, "relaxed_force_constant_N_per_m": 916, "ligand's_intrinsic_charge_e": -0.41}, {"ligand": "Cl", "count": 3, "distances_Å": {"Mo–Cl": 2.248}, "bond_order": 0.91, "relaxed_force_constant_N_per_m": 267, "ligand's_intrinsic_charge_e": -0.33}], "angles_degrees": {"Cl–Mo–Cl": [103, 114], "Cl–Mo–O": [104, 115]}, "centre's_charge_e": {"intrinsic": 1.36, "Bader": 2.18}, "centre's_intrinsic_spin_population": 0.85, "dipole_moment_D": 0.84, "highest_filled_level_eV": -7.22, "orbital_gap_eV": 2.99, "zero_point_energy_kJ_per_mol": 18.0, "entropy_at_298_K_J_per_mol_K": 374, "strongest_harmonic_infrared_bands_[cm⁻¹,km/mol]": [[146, 5], [235, 2], [406, 17], [435, 208], [1075, 168]], "atoms_Å": "Mo 0.000 0.000 0.000; O -0.150 -1.288 -1.007; Cl -1.936 0.853 0.760; Cl 0.921 -0.864 1.856; Cl 1.513 1.541 -0.625"}}, {"species": "SiH4", "name": "silane", "formula": "H4Si", "smiles": "[SiH4]", "spin": "singlet"}, {"species": "Mo(O)HCl2", "name": "dichlorohydridooxomolybdenum", "formula": "HCl2MoO", "spin": "doublet", "⟨S²⟩_in_ωB97M-V": 0.756, "starts_relaxed": {"by the learned potential": 16, "by DFT, until clearly higher": 5}, "in_PBE0-D3(BJ)": {"bonds_to_the_centre": [{"ligand": "O", "count": 1, "distances_Å": {"Mo–O": 1.64}, "bond_order": 2.07, "relaxed_force_constant_N_per_m": 931, "ligand's_intrinsic_charge_e": -0.41}, {"ligand": "H", "count": 1, "distances_Å": {"Mo–H": 1.664}, "bond_order": 0.87, "relaxed_force_constant_N_per_m": 237, "ligand's_intrinsic_charge_e": -0.11}, {"ligand": "Cl", "count": 2, "distances_Å": {"Mo–Cl": 2.252}, "bond_order": 0.88, "relaxed_force_constant_N_per_m": 265, "ligand's_intrinsic_charge_e": -0.36}], "angles_degrees": {"Cl–Mo–Cl": [120], "Cl–Mo–H": [97], "Cl–Mo–O": [118], "H–Mo–O": [97]}, "centre's_charge_e": {"intrinsic": 1.23, "Bader": 2.02}, "centre's_intrinsic_spin_population": 0.97, "dipole_moment_D": 0.45, "highest_filled_level_eV": -7.47, "orbital_gap_eV": 3.9, "zero_point_energy_kJ_per_mol": 32.9, "entropy_at_298_K_J_per_mol_K": 342, "strongest_harmonic_infrared_bands_[cm⁻¹,km/mol]": [[149, 8], [401, 22], [454, 151], [1086, 171], [2021, 37]], "atoms_Å": "Mo 0.000 0.000 0.000; O 0.855 -1.080 -0.891; H 0.960 1.319 -0.329; Cl 0.280 -0.017 2.235; Cl -1.909 0.814 -0.874"}}, {"species": "SiH3Cl", "name": "chlorosilane", "formula": "H3ClSi", "spin": "singlet", "starts_relaxed": {"by the learned potential": 16, "by DFT, until clearly higher": 3}, "in_PBE0-D3(BJ)": {"bonds_to_the_centre": [{"ligand": "H", "count": 3, "distances_Å": {"Si–H": 1.48}, "bond_order": 0.94, "relaxed_force_constant_N_per_m": 290, "ligand's_intrinsic_charge_e": -0.12}, {"ligand": "Cl", "count": 1, "distances_Å": {"Si–Cl": 2.055}, "bond_order": 0.91, "relaxed_force_constant_N_per_m": 284, "ligand's_intrinsic_charge_e": -0.34}], "angles_degrees": {"Cl–Si–H": [108], "H–Si–H": [110]}, "centre's_charge_e": {"intrinsic": 0.7, "Bader": 2.76}, "dipole_moment_D": 1.29, "highest_filled_level_eV": -9.04, "orbital_gap_eV": 8.58, "zero_point_energy_kJ_per_mol": 68.4, "entropy_at_298_K_J_per_mol_K": 251, "strongest_harmonic_infrared_bands_[cm⁻¹,km/mol]": [[548, 68], [654, 44], [940, 341], [2242, 52], [2255, 182]], "atoms_Å": "Si 0.000 0.000 0.000; H 1.077 -0.801 -0.624; H 0.398 1.422 0.091; H -0.330 -0.532 1.341; Cl -1.676 -0.131 -1.182"}}], "run_times": ["search over shapes, conformers and spins, with the learned potential OrbMol-v2, 4 runs (5 atoms): 10 to 18 s each on 4 vCPUs (AMD EPYC).", "PBE0-D3(BJ) relaxations and vibrations, in the DFT code, 4 runs (5 atoms): 10 to 941 s each on 4 vCPUs (AMD EPYC).", "single points in four functionals, with PBE0's charges and bond orders, in the DFT code, 4 runs (5 atoms): 12 to 80 s each on 4 vCPUs (AMD EPYC).", "PBE0 single points without and with spin–orbit coupling, in the DFT code, 5 runs (5 to 10 atoms): 2 to 106 s each on 4 vCPUs (AMD EPYC).", "CCSD(T) in a triple-zeta basis, and MP2 in a quadruple-zeta one, in the DFT code, 2 runs (5 atoms): 93 to 286 s each on 8 vCPUs (AMD EPYC).", "CCSD(T) in a triple-zeta basis, and MP2 in a quadruple-zeta one, in the DFT code, 2 runs (5 atoms): 5 to 6 s each on 4 vCPUs (AMD EPYC).", "search for the saddle point, with the learned potential OrbMol-v2 (10 atoms): 130 s on 4 vCPUs (AMD EPYC).", "PBE0-D3(BJ) saddle search and vibrations, in the DFT code (10 atoms): 604 s on 8 vCPUs (AMD EPYC).", "single points in four functionals, with PBE0's charges and bond orders, in the DFT code (10 atoms): 108 s on 8 vCPUs (AMD EPYC).", "CCSD(T) in a triple-zeta basis, and MP2 in a quadruple-zeta one, in the DFT code (10 atoms): 568 s on 16 vCPUs (AMD EPYC)."]}